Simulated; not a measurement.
{"formula": "Sc4Mg3Al", "space_group": "R-3m", "property": "relaxed structure and formation energy", "method": {"name": "r²SCAN", "program": "dft", "known_error": "On alloys and other crystals with few anions or none in our tests, it missed measured formation enthalpies by 0.05 eV per atom and volumes by 1.5% on average. Its competing phases and elements may have used any of our builds. Put on one zero, their energies agreed within 0.13 meV per atom in nine of ten, but about one magnetic run in fifty ended in another state."}, "notes": ["A learned potential took the relaxation's first steps, and DFT finished it. No distortion of lower symmetry was looked for, except any that an order of spins or orbitals brings, so the crystal may be unstable against one.", "The hull is built from a list of measured and predicted phases of these elements, in the same method. Most of those were relaxed by a learned potential and then loosely by DFT, which in a few left the potential's cell as it was.", "In our tests the cohesive energies of 22 transition metals missed by 0.4 eV per atom on average, and a compound carries its elements' errors in proportion.", "The states at the Fermi level are averaged over about 0.1 eV.", "A label such as Sc1 counts that element's sites, in the structure's order.", "The formation energy is relative to hcp Sc (ferromagnetic in r²SCAN, unlike the real metal; the moments lower that metal by about 40 meV per Sc atom), hcp Mg and fcc Al."], "structure": {"cell": {"a": 4.995, "c": 24.479}, "sites": [["Sc", "6c", 0, 0, 0.1282], ["Sc", "6c", 0, 0, 0.3786], ["Mg", "3a", 0, 0, 0], ["Mg", "6c", 0, 0, 0.2527], ["Al", "3b", 0, 0, 0.5]], "relaxed_in": "r²SCAN", "before_relaxation": {"source": "a guess, made by putting other elements into a known structure and scaling its cell", "space_group": "R-3m", "cell": {"a": 5.001, "c": 24.562}, "sites": [["Sc", "6c", 0, 0, 0.125], ["Sc", "6c", 0, 0, 0.3751], ["Mg", "3a", 0, 0, 0], ["Mg", "6c", 0, 0, 0.2523], ["Al", "3b", 0, 0, 0.5]]}}, "values": {"formation_energy_eV_per_atom": -0.163, "energy_above_hull_meV_per_atom": 7, "cohesive_energy_eV_per_atom": 3.27, "band_gap_eV": 0.0, "states_at_fermi_level_per_eV_per_atom": 0.9, "unenhanced_sommerfeld_coefficient_mJ_per_K2_per_mol_of_atoms": 2.12, "density_g_per_cm3": 2.63, "volume_Å3_per_atom": 22.04, "magnetic_order": "none", "dimensions_of_bonding": 3, "is_polar": false, "nearest_neighbours_Å": {"Sc–Al": 2.97, "Sc–Mg": 3.01}, "neighbours": {"Sc1": "3 Al at 3.03 Å, 5 Mg (1 at 3.05, 3 at 3.11 and 1 at 3.14 Å) and 6 Sc (3 at 3.44 and 3 at 3.53 Å)", "Sc2": "1 Al at 2.97 Å, 7 Mg (3 at 3.01, 1 at 3.08 and 3 at 3.09 Å) and 6 Sc (3 at 3.53 and 3 at 3.64 Å)", "Mg1": "8 Sc (6 at 3.09 and 2 at 3.14 Å) and 6 Mg at 3.49 Å", "Mg2": "8 Sc at 3.01 to 3.11 Å and 3 Mg at 3.49 Å", "Al": "8 Sc (2 at 2.97 and 6 at 3.03 Å) [cube]"}, "shortest_distances_of_other_pairs_Å": {"Mg–Al": 3.57}, "lowest_mixture_of_other_formulas": [{"formula": "ScMg", "space_group": "Pm-3m", "share_of_atoms": 0.5, "formation_energy_eV_per_atom": -0.039, "structure_is_from": "the Materials Project"}, {"formula": "Sc2MgAl", "space_group": "Fm-3m", "share_of_atoms": 0.5, "formation_energy_eV_per_atom": -0.3, "structure_is_from": "the Materials Project"}], "energy_above_that_mixture_meV_per_atom": 7}, "notes_on_the_results": {"notes": ["Another structure of this formula, one built by analogy with a form of Sc₄Cu₃Al, in space group P4/mmm, lies 1 meV per atom below the crystal, which counts as a tie, and has nearly the same volume.", "No lower state came from starting with parallel or opposed spins."]}, "run_times": {"relaxation_and_ground_state": ["The learned potential PET-MAD, first guess at the structure, which DFT may not use (8 atoms): 11 s on 4 vCPUs (AMD EPYC).", "r²SCAN single point, 11 runs: from 6 s (8 atoms, 64 k-points, spin-polarised) to 17 s (8 atoms, 500 k-points) on 4 vCPUs, summing to 1.8 min.", "r²SCAN relaxation (8 atoms, 256 k-points, 4 steps): 8 s on 16 vCPUs (Intel Xeon).", "r²SCAN single point with band energies (8 atoms, 256 k-points, bands at 150 k-points): 4 s on 16 vCPUs (AMD EPYC).", "Together these used 11 vCPU-minutes."]}}